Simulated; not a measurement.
{"formula": "Al2Ge2O7", "space_group": "C2/c", "property": "point defect", "of": {"defect": "Si on Al's site"}, "method": {"name": "HSE06 supercell at one k-point, with the atoms held where r²SCAN left them after a search in PBEsol, and corrected for its size", "program": "VASP 6.6.1, with our DFT code for the band gap and the permittivities, and pydefect 0.10.1 for the correction", "known_error": "Twenty donors' levels were 0.13 eV from measured ones on average, but the eight deeper than 0.1 eV were 0.3 off and the worst 1.2."}, "notes": ["Charges from +1 to −1 were calculated, in a supercell of 88 atoms whose images lie 9.8 Å apart. There, at one mean-value k-point, away from Γ, VASP relaxed nine defect structures with PBEsol, and then, with r²SCAN, the best at each charge that the defect held. A relaxation stops, often at its first step in the second functional, once it is predicted to gain under 4 meV more in the first or 8 meV in the second, and that gain is counted. One that runs out of steps may have up to 50 meV left. The size correction (after Kumagai and Oba) uses a static permittivity of 6.1 to 9.1 by axis.", "Only the nearest neighbours are listed, so longer bonds may be left out.", "The remaining notes are on the crystal's structure and ground state.", "The gap in r²SCAN is typically 20 to 30% too narrow, by our tests."], "caution": "Some of these results are doubtful; see the notes after them.", "values": {"host_band_gap_eV": 5.62, "stable_charges": null, "transition_levels": [{"charges": "+1/-1", "above_valence_band_eV": null, "below_conduction_band_eV": null}]}, "structure": {"cell": {"a": 7.159, "b": 7.742, "c": 9.716, "beta": 110.5}, "sites": [["Al", "8f", 0.1706, 0.0769, 0.4788], ["Ge", "8f", 0.2406, 0.2518, 0.7945], ["O", "4e", 0, 0.6657, 0.25], ["O", "8f", 0.1008, 0.0831, 0.1026], ["O", "8f", 0.2111, 0.2723, 0.3714], ["O", "8f", 0.2135, 0.4314, 0.1016]], "relaxed_in": "r²SCAN", "starting_structure": "a measured one from the Crystallography Open Database"}, "ground_state": {"method": "r²SCAN", "program": "our DFT code", "energy_above_hull_meV_per_atom": 28, "magnetic_order": "none"}, "notes_on_the_results": {"notes": ["VASP then ran HSE06 on three of the defect's structures and on the perfect cell, with the atoms held. Those are the states that were stable in r²SCAN or might become so, and the hybrid hasn't tested any other charge. The valence-band top is the perfect cell's highest level, moved by r²SCAN's step from its k-point to the true top, and the gap of 5.6 eV is HSE06's by our DFT code.", "As the Fermi level rises through the gap, the defect's charge seems to go from +1 to −1. (+1/−1) isn't settled: at a charge of 0, the study in r²SCAN, with self-interaction taken out, traps its electron, and the hybrid binds it less than that study does, and by under 0.6 eV if at all, on a structure from that study. Whatever that state's energy, the charges +1 and −1 cross 5.04 eV above the valence-band top and 0.58 eV below the conduction-band bottom, so the donor level is at least that deep. The charge of −1 may not be stable at all, since the state at a charge of 0 may lie lower.", "Counting from the valence-band top, the study from r²SCAN's energies, in the same gap, has (+1/0) at 4.68 eV; (0/−1) unsettled at 5.30 eV. That study's energy at a charge of 0 isn't plain r²SCAN's, whose self-interaction tends to spread a carrier. The trapped electron's energy is taken from its orbital, as calculated in the same structure without that carrier. Not all of that study's levels are settled.", "At a charge of +1, it has 5 O at 1.64 to 1.83 Å, where Al had 5 O at 1.74 to 1.92 Å. At a charge of −1, it has 5 O at 1.61 to 1.86 Å, where Al had 5 O at 1.74 to 1.92 Å, and one O atom has moved 1.3 Å away from the defect's site.", "With self-interaction taken out, the study in r²SCAN traps an electron 0.94 eV from the conduction-band bottom, at a charge of 0. Methods can differ by half an eV or more on such a carrier, even on one structure.", "At a charge of −1 the extra electrons spread widely from each of the search's usual starting structures that settled in PBEsol, whose conduction band lies too low. So four distorted starting structures were relaxed again at a k-point where that band lies 0.83 eV higher. The lowest structure that kept those electrons localised was relaxed in r²SCAN at the usual k-point, and kept them there too.", "These further numbers aren't settled. A state at a charge of 0 isn't counted, since a carrier is bound less than in r²SCAN with its self-interaction taken out. If it is counted, then by HSE06's own states, at +1, 0 and −1, the metastable (+1/0) lies 0.13 eV below the conduction-band bottom.", "HSE06 often makes so wide a gap too narrow, by a few tenths of an eV or, in the widest, by over 2 eV, so levels may lie further from one edge or both than is given, and one just inside the true gap may be missed."]}, "run_times": {"this_property": ["Our DFT code, r²SCAN single point (22 atoms, 45 k-points): 7 s on 4 vCPUs (AMD EPYC 9R45).", "Our DFT code, HSE06 single point with band energies (22 atoms, 30 k-points, bands at 1 k-point): 48 s on 16 vCPUs (AMD EPYC).", "Our DFT code, r²SCAN single point with band energies (22 atoms, 75 k-points, bands at 4 k-points): 14 s on 4 vCPUs (AMD EPYC).", "Our DFT code, r²SCAN DFPT Γ-point phonons, permittivity and Born charges with their ground state (22 atoms, 45 k-points, further k-points of its own for the field's response): 35 s on 16 vCPUs (AMD EPYC).", "pydefect, finite-size charge corrections, 18 runs: 2 to 3 s each on 4 vCPUs, summing to 39 s.", "Its runs, timed or not, include those on the perfect crystal, and the semilocal search for the defect's structures."]}}